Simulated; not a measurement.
{"formula": "Na6BaBr8", "space_group": "Fm-3m", "property": "refractive index and optical absorption", "method": {"name": "r²SCAN+rVV10 by independent particles, moved to HSE06's gap, without excitons, local fields, phonons or spin–orbit coupling", "program": "dft", "known_error": "In our tests on 54 crystals with direct gaps over 1.2 eV, it missed the refractive index measured below the gap by 3% on average, while Abbe numbers were about a quarter too high, and absorption near the edge was often only half the measured."}, "notes": ["The onsets rest on HSE06's gap, which is too narrow in such halides, and leave out excitons, which lower a real edge and so take back part of that error. In our tests on five, that gap lay from 1.5 eV under the measured edge of absorption to 0.3 above it.", "The remaining notes are on the crystal's structure and ground state.", "The gap of a halide in r²SCAN+rVV10 is typically 25 to 35% too narrow, by our tests."], "caution": "Some of these results are doubtful; see the notes after them.", "structure": {"cell": {"a": 11.992}, "sites": [["Na", "24d", 0, 0.25, 0.25], ["Ba", "4a", 0, 0, 0], ["Br", "8c", 0.25, 0.25, 0.25], ["Br", "24e", 0.2613, 0, 0]], "relaxed_in": "r²SCAN+rVV10", "starting_structure": "a calculated one from the Alexandria database"}, "values": {"refractive_index_at_long_wavelengths": 1.72, "electronic_permittivity": 2.94, "refractive_index_at_589_nm": 1.75, "abbe_number": 34, "onset_of_direct_absorption_at_1_per_μm_eV": 5.34, "onset_above_band_gap_eV": 0.01, "onset_of_direct_absorption_at_10_per_μm_eV": 6.25, "direct_absorption_at_589_nm_per_μm": 0, "efficiency_of_an_ideal_solar_cell_0.5_μm_thick_by_direct_absorption_percent": 0.0}, "ground_state": {"method": "r²SCAN+rVV10", "program": "dft", "energy_above_hull_meV_per_atom": 66, "magnetic_order": "none"}, "notes_on_the_results": {"notes": ["Every transition is moved up by 0.53 eV, which makes the least direct gap 5.32 eV, as in HSE06. That is also its band gap.", "The transition across r²SCAN+rVV10's least direct gap, at Γ, is allowed: its Kane energy 2|p|²/m is 7.77 eV, as a mean over polarisations. That is summed over the 3 transitions within about 0.03 eV of the lowest.", "Up to 12 eV, the mean ε₂, smoothed by 0.1 eV, has peaks of 4.8 at 8.3 eV, 4.9 at 9.3 eV, 4.4 at 10.3 eV and 3.9 at 11.2 eV.", "Spin–orbit coupling, which is left out, narrows the least direct gap by 0.18 eV, and may move the onsets by as much."]}, "run_times": {"this_property": ["HSE06 single point with band energies (15 atoms, 16 k-points, bands at 2 k-points): 15 s on 16 vCPUs (AMD EPYC).", "r²SCAN+rVV10 single point with independent-particle optics (15 atoms, 4×4×4 k-mesh, 142 bands, k·p interpolation between the k-points): 51 s on 4 vCPUs (Intel Xeon).", "r²SCAN+rVV10 single point with independent-particle optics (15 atoms, 4×4×4 k-mesh, 1 k-point for the optics, 48 empty bands): 33 s on 4 vCPUs (Intel Xeon).", "Together these used 9.6 vCPU-minutes."]}}